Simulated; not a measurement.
{"formula": "C4H7N3O3", "space_group": "P2_1/c", "property": "effective masses", "method": {"name": "r²SCAN+rVV10 without spin–orbit coupling or phonons, as the bare bands' conductivity masses, averaged over each edge's carriers at 300 K", "program": "The DFT code and BoltzTraP2 26.3.1"}, "notes": ["A carrier's mass is the harmonic mean over directions.", "The distance to the next band is the least at one k-point, among the states within 0.1 eV of the edge.", "A density-of-states mass gives the effective density of states at 300 K, and can lie under the conductivity mass where a band isn't parabolic.", "Values are capped at 50 mₑ. A heavier mass is only rough, and the interpolation's noise can make it far too light.", "Coordinates of k are in the reciprocal axes of the conventional cell.", "The remaining notes are on the crystal's structure and ground state.", "In a crystal of molecules, the gap in r²SCAN+rVV10 was typically 35 to 45% narrower than by G₀W₀ in our tests."], "caution": "Some of these results are doubtful; see the notes after them.", "structure": {"cell": {"a": 8.811, "b": 9.797, "c": 6.895, "beta": 97.72}, "sites": [["C", "4e", 0.0963, 0.035, 0.2429], ["C", "4e", 0.1489, 0.2138, 0.7491], ["C", "4e", 0.268, 0.1333, 0.7134], ["C", "4e", 0.3351, 0.1521, 0.1795], ["H", "4e", 0.0198, 0.5622, 0.3204], ["H", "4e", 0.0372, 0.192, 0.7876], ["H", "4e", 0.0983, 0.0065, 0.3958], ["H", "4e", 0.1403, 0.5493, 0.6641], ["H", "4e", 0.2808, 0.0238, 0.7125], ["H", "4e", 0.3979, 0.062, 0.1496], ["H", "4e", 0.4858, 0.189, 0.6251], ["O", "4e", 0.1598, 0.7227, 0.0611], ["O", "4e", 0.3392, 0.6467, 0.4754], ["O", "4e", 0.3628, 0.6324, 0.9677], ["N", "4e", 0.1933, 0.1532, 0.227], ["N", "4e", 0.2862, 0.7374, 0.002], ["N", "4e", 0.382, 0.2193, 0.6706]], "relaxed_in": "r²SCAN+rVV10", "starting_structure": "a measured one from the Crystallography Open Database"}, "values": {"electron_mass_mₑ": 8.3, "electron_masses_by_direction_mₑ": {"along b": 5.8, "at 3° from c": 9.0, "at 3° from the normal to the bc plane": 13}, "electron_density_of_states_mass_mₑ": 8.4, "effective_density_of_conduction_states_at_300_K_per_cm3": 6.1e+20, "conduction_bottom_at": "near k = (0.35, 0, −0.13)", "distance_to_the_next_conduction_band_eV": 0.0, "hole_mass_mₑ": "over 50", "hole_masses_by_direction_mₑ": {"along b": "over 50", "at 3° from [10−1]": "over 50", "at 11° from [101]": "over 50"}, "hole_density_of_states_mass_mₑ": 34, "effective_density_of_valence_states_at_300_K_per_cm3": 4.9e+21, "valence_top_at": "near k = (0.35, 0, −0.13)", "distance_to_the_next_valence_band_eV": 0.0}, "ground_state": {"method": "r²SCAN+rVV10", "program": "dft", "energy_above_hull_meV_per_atom": 403, "magnetic_order": "none"}, "notes_on_the_results": {"notes": ["Holes, whose edge lies at a point near k = (0.35, 0, −0.13): 73 mₑ along b, 190 at 3° from [10−1] and 510 at 11° from [101], with a harmonic mean of 140. Their density-of-states mass, with all bands and valleys, is 33.5 mₑ. At the edge's own wavevector, the next band lies 0.03 eV lower. Among the states within 0.1 eV of the edge, that vertical distance falls to zero.", "HSE06 puts the valence top at zone-boundary point k = (0.5, 0, 0), so the holes' masses may differ from these.", "The remaining notes are on the crystal's structure and ground state.", "Its volume ends 7% smaller than in the measured structure from which it began. The calculation leaves out thermal and zero-point expansion."], "on_the_method": {"known_error": "We have no test on crystals of molecules or on bands as narrow as its electrons' and holes', whose masses depend strongly on the functional, and whose real carriers often hop as small polarons."}}, "run_times": {"this_property": ["r²SCAN+rVV10 single point with band energies, 6 runs (68 atoms, 20 k-points): from 9 s (bands at 2 k-points) to 69 s (bands at 320 k-points) on 16 vCPUs (Intel Xeon), summing to 3.6 min.", "BoltzTraP2, band interpolation and Boltzmann transport (68 atoms, 10 bands, 240 irreducible k-points): 3 s on 4 vCPUs (AMD EPYC).", "Together these used 58 vCPU-minutes."]}}